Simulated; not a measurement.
{"material": "amorphous SiO₂/largely crystalline HfO₂ with an oxide layer of 75% P and 25% Nb", "family": "dipole layers between amorphous silica and largely crystalline hafnia", "design": {"dopant": "Nb", "codopant": "P", "share": 75}, "added_cations_1e14_per_cm2": {"Nb": 1.81, "P": 5.44}, "method": "Learned potentials made this structure. NEP89 quenched the two films, and PET-MAD relaxed them, and then, with every mass set to 25 u, melted the middle of the stack at 5000 K, held it at 3200 K for 4.5 ps, cooled it to 1400 K in 9 ps and then to 100 K, and relaxed it. r²SCAN at 500 eV (PAW, Γ point, dipole correction) then relaxed it for up to 12 steps, towards 0.12 eV/Å. Atoms tagged 0 stayed where the potentials put them, and those tagged 2 moved as one body. The undoped stacks' and crystalline oxides' values were calculated beforehand in the DFT code, with the same PAW files. A threshold shift is the vacuum step of a blank, which is the same stack with a layer of HfO₂, less this stack's. Each film's order is measured by the strongest Bragg peak of its outermost 12 cations, which is 1 in a perfect crystal. With only that many atoms, even a glass has a sizeable peak by chance. They are mostly atoms that are held during the melt, so either film can be less ordered nearer the layer. A cell counts only if a chain of bonds to oxygen joins the silica to the hafnia. By our own rule, a bond is within 1.25 times the sum of two covalent radii, or 3.1 Å for Ag, Cd, Hg, Tl, Pb, Bi and Po. This test wasn't applied to the blank's cells, or to those of the check against measurements. In trials with P alone, no chain of bonds joined the silica to the hafnia in 3 of 16 cells. The shift of such a cell is that of two separate faces with the oxide between them, and not of a bonded gate stack.", "check_against_measurements": "This method missed its check: for six elements, differences between mean shifts were 0.32 V off, where 0.25 was allowed and predicting no change gives 0.44. That supports a large change's direction, and not its size. The other quantities are unchecked. No measured shift was compared for Nb. No measured shift was compared for P.", "limits": "There is no silicon channel, gate metal or fixed charge, and the layer was put at the interface by hand. The potentials have no explicit long-range electrostatics. PET-MAD's energies favour large dipoles more than r²SCAN's do, so it probably exaggerates differences between layers. The slab's free faces can set its gap. The melt's height is fixed by an assumed volume for each oxide, which the added thickness mostly repeats.", "zero_of_the_shifts": "The blank only adds HfO₂ to HfO₂, which should shift nothing, yet its vacuum step lies 0.26 ± 0.05 V from that of the stack with no layer, for an unknown cause. So the zero of these shifts is unsure by about that much, and those from the blank were mostly more negative than the measured ones.", "threshold_shift_of_all_cells_V": {"mean": -0.595, "standard_error": 0.086, "cells": 114, "mean_from_the_stack_with_no_layer": -0.318}, "r2SCAN": {"vacuum_step_hafnia_less_silica_eV": -1.473, "slab_gap_eV": 3.183, "highest_filled_state_shares": {"Si": 0.0, "O": 0.95, "Hf": 0.03, "P": 0.01, "Nb": 0.0}, "lowest_empty_state_shares": {"Si": 0.0, "O": 0.3, "Hf": 0.05, "P": 0.01, "Nb": 0.64}, "threshold_shift_V": 0.1, "largest_force_left_eV_per_angstrom": 0.08, "dopants": {"Nb": {"effective_coordination_number": 4.93, "oxygen_bond_angstrom": 1.928, "share_of_its_oxygens_on_Si": 0.0, "share_of_its_oxygens_on_Hf": 0.91}, "P": {"effective_coordination_number": 3.91, "oxygen_bond_angstrom": 1.531, "share_of_its_oxygens_on_Si": 0.27, "share_of_its_oxygens_on_Hf": 0.59}}, "strongest_Bragg_peak_of_the_outermost": {"Hf": 1.0, "Si": 0.8}, "fewest_bonds_to_cut_to_part_the_films": 6, "Si_O_Si_bridges": 44, "oxygens_on_one_Si": 9, "O_O_bonds": 0}, "structure_from_the_learned_potentials": {"cell_angstrom": [10.5, 10.5, 30.0], "elements": "Si Si Si O Si O Si O O O O Si Si Si Si O O Si O Si Si O O Si O Si O O Si O O Si O Si O Si Si O Si Si Si O O O O O O O O Si O O O O Si O O O O O O O O O O O O O O O O O O Hf Hf O O O O O O O O O Hf O O O O O O O O Hf O O O Hf O Hf O O Hf O Hf Hf Hf O O O Hf O O Hf Hf O O Hf O O Hf Hf O O O Hf Hf O O Hf Hf O Hf O O O O Hf Hf O O Hf O O O O O O P P O O O O O O Nb O O O O O O Nb O O P P P P O O", "tags": "1011110001110111010111011010011010000100011100000101010010010000010101112111121121112221222121112212112211222222221122221121211112112121121212211111111111111111111111111111", "positions_angstrom": [[3.331, 5.553, 11.18], [4.583, 10.281, 6.112], [7.565, 5.919, 10.578], [8.383, 0.822, 9.829], [10.427, 1.853, 11.864], [8.022, 4.414, 10.062], [7.96, 3.932, 8.498], [3.571, 0.845, 5.354], [2.392, 4.998, 7.616], [8.245, 0.824, 16.672], [6.25, 6.594, 9.788], [8.767, 6.432, 13.262], [2.43, 1.911, 5.871], [2.586, 1.324, 11.11], [4.936, 2.989, 10.481], [3.051, 0.532, 9.79], [4.439, 0.126, 7.715], [4.07, 7.436, 13.66], [9.932, 1.533, 7.37], [0.942, 4.515, 13.048], [7.726, 1.578, 11.181], [3.404, 7.026, 15.032], [4.771, 2.489, 8.893], [10.269, 9.06, 11.849], [4.581, 4.539, 10.802], [3.667, 1.329, 8.517], [3.075, 6.337, 9.778], [2.744, 3.464, 5.443], [8.448, 7.494, 6.669], [3.538, 9.032, 13.49], [1.301, 8.737, 12.522], [3.612, 7.319, 6.399], [3.778, 6.632, 12.314], [7.721, 10.218, 5.931], [0.664, 5.128, 5.75], [2.115, 6.365, 8.448], [6.062, 6.389, 8.138], [9.016, 2.508, 11.516], [2.249, 4.91, 5.991], [8.604, 1.15, 8.224], [9.87, 1.815, 5.767], [1.132, 1.896, 10.748], [10.468, 8.773, 10.257], [8.808, 6.837, 10.198], [9.361, 3.34, 5.429], [0.924, 1.578, 5.302], [7.606, 2.42, 8.039], [9.434, 7.773, 7.947], [8.337, 8.736, 5.629], [9.993, 7.472, 9.395], [4.711, 6.505, 7.278], [3.811, 2.289, 11.439], [7.852, 10.403, 7.543], [7.367, 0.764, 12.525], [9.651, 4.77, 6.173], [9.295, 4.494, 7.746], [0.673, 6.42, 9.13], [6.132, 10.405, 5.585], [3.072, 6.178, 5.343], [9.363, 7.974, 12.567], [4.128, 8.732, 5.813], [7.008, 7.414, 7.363], [8.808, 6.131, 5.839], [6.715, 4.896, 8.127], [2.352, 7.602, 7.409], [2.453, 0.483, 12.529], [8.712, 0.802, 5.187], [1.651, 4.543, 14.493], [2.51, 1.845, 7.498], [6.405, 2.476, 10.856], [7.573, 5.995, 12.191], [2.015, 4.823, 11.815], [8.704, 1.664, 24.739], [9.149, 6.907, 20.625], [5.287, 0.065, 19.589], [2.278, 7.91, 17.951], [8.142, 6.258, 17.525], [8.674, 3.415, 22.785], [4.651, 1.536, 21.161], [8.518, 8.866, 17.207], [1.019, 8.65, 24.813], [5.929, 9.558, 18.124], [5.006, 5.229, 21.171], [8.972, 3.428, 19.132], [4.828, 5.152, 23.269], [8.707, 8.656, 24.749], [8.671, 10.403, 22.793], [7.409, 3.854, 16.497], [5.948, 3.405, 22.973], [3.458, 1.656, 24.751], [8.677, 6.914, 22.784], [1.574, 8.884, 20.204], [0.704, 6.908, 22.984], [2.765, 2.124, 18.701], [2.147, 5.325, 17.177], [10.182, 5.083, 21.081], [3.46, 8.647, 24.739], [7.418, 6.905, 24.365], [9.708, 1.497, 21.103], [10.084, 5.16, 23.27], [4.777, 4.879, 16.391], [9.826, 4.133, 16.203], [7.412, 3.41, 24.365], [3.425, 6.886, 22.791], [6.933, 7.846, 18.112], [2.436, 10.475, 20.975], [10.084, 8.655, 23.282], [3.418, 10.409, 22.794], [3.419, 3.396, 22.785], [3.458, 5.143, 24.745], [10.084, 1.658, 23.277], [1.017, 1.658, 24.808], [1.014, 5.158, 24.803], [7.415, 10.407, 24.373], [1.365, 3.781, 16.298], [1.658, 1.709, 20.576], [0.696, 3.408, 22.987], [2.169, 10.403, 24.383], [6.268, 8.653, 24.797], [0.697, 10.405, 22.999], [5.072, 3.363, 20.363], [5.277, 3.043, 16.773], [6.263, 5.156, 24.794], [9.812, 8.791, 21.265], [8.704, 5.164, 24.736], [4.246, 6.924, 20.482], [7.456, 0.949, 14.556], [2.372, 6.572, 20.039], [5.01, 1.872, 18.595], [2.167, 6.9, 24.376], [0.066, 3.212, 20.25], [0.969, 3.03, 18.423], [4.827, 1.657, 23.275], [7.855, 8.443, 19.873], [6.265, 1.663, 24.798], [3.357, 3.716, 19.668], [0.095, 7.175, 19.176], [4.836, 8.651, 23.272], [3.7, 6.423, 16.897], [5.943, 10.406, 22.989], [9.402, 0.098, 18.811], [2.168, 3.404, 24.374], [5.95, 6.902, 22.974], [3.177, 2.671, 16.808], [8.494, 2.712, 14.564], [7.073, 0.5, 20.476], [10.226, 0.201, 12.031], [4.568, 8.878, 20.981], [8.532, 3.988, 15.382], [9.059, 10.258, 17.34], [8.285, 5.173, 14.482], [8.038, 7.478, 14.443], [6.075, 4.021, 18.693], [9.598, 0.235, 14.481], [0.515, 2.917, 12.939], [1.55, 10.04, 14.678], [8.745, 10.331, 20.649], [7.645, 5.777, 19.988], [5.881, 1.892, 15.303], [5.682, 7.602, 13.717], [0.065, 10.21, 16.701], [6.743, 9.565, 14.828], [10.216, 5.603, 12.961], [7.816, 4.69, 18.41], [0.886, 1.774, 15.566], [5.008, 6.924, 18.646], [2.189, 9.69, 13.297], [0.316, 0.432, 15.31], [6.688, 8.053, 14.829], [1.548, 7.645, 19.244], [3.24, 0.148, 19.192], [6.115, 7.551, 16.158]]}, "structure_after_r2SCAN": {"cell_angstrom": [10.5, 10.5, 30.0], "elements": "Si Si Si O Si O Si O O O O Si Si Si Si O O Si O Si Si O O Si O Si O O Si O O Si O Si O Si Si O Si Si Si O O O O O O O O Si O O O O Si O O O O O O O O O O O O O O O O O O Hf Hf O O O O O O O O O Hf O O O O O O O O Hf O O O Hf O Hf O O Hf O Hf Hf Hf O O O Hf O O Hf Hf O O Hf O O Hf Hf O O O Hf Hf O O Hf Hf O Hf O O O O Hf Hf O O Hf O O O O O O P P O O O O O O Nb O O O O O O Nb O O P P P P O O", "tags": "1011110001110111010111011010011010000100011100000101010010010000010101112111121121112221222121112212112211222222221122221121211112112121121212211111111111111111111111111111", "positions_angstrom": [[3.485, 5.543, 11.096], [4.583, 10.281, 6.112], [7.612, 5.925, 10.57], [8.452, 0.801, 9.815], [10.534, 1.888, 11.801], [8.035, 4.413, 10.058], [7.96, 3.932, 8.498], [3.571, 0.845, 5.354], [2.392, 4.998, 7.616], [8.599, 0.708, 16.626], [6.289, 6.601, 9.79], [8.987, 6.403, 13.17], [2.43, 1.911, 5.871], [2.68, 1.36, 11.102], [5.028, 2.969, 10.457], [3.115, 0.522, 9.806], [4.439, 0.126, 7.715], [4.321, 7.422, 13.537], [9.932, 1.533, 7.37], [1.125, 4.524, 12.957], [7.828, 1.557, 11.165], [3.708, 7.015, 14.931], [4.771, 2.489, 8.893], [10.398, 9.09, 11.788], [4.729, 4.537, 10.715], [3.667, 1.329, 8.517], [3.137, 6.347, 9.732], [2.744, 3.464, 5.443], [8.448, 7.494, 6.669], [3.76, 8.992, 13.276], [1.457, 8.752, 12.406], [3.612, 7.319, 6.399], [4.002, 6.59, 12.224], [7.721, 10.218, 5.931], [0.664, 5.128, 5.75], [2.115, 6.365, 8.448], [6.062, 6.389, 8.138], [9.108, 2.516, 11.461], [2.249, 4.91, 5.991], [8.604, 1.15, 8.224], [9.87, 1.815, 5.767], [1.244, 1.95, 10.699], [10.538, 8.791, 10.195], [8.838, 6.859, 10.187], [9.361, 3.34, 5.429], [0.924, 1.578, 5.302], [7.606, 2.42, 8.039], [9.434, 7.773, 7.947], [8.337, 8.736, 5.629], [10.022, 7.482, 9.38], [4.711, 6.505, 7.278], [3.904, 2.316, 11.443], [7.852, 10.403, 7.543], [7.547, 0.715, 12.504], [9.651, 4.77, 6.173], [9.295, 4.494, 7.746], [0.686, 6.405, 9.143], [6.132, 10.405, 5.585], [3.072, 6.178, 5.343], [9.504, 8.003, 12.522], [4.128, 8.732, 5.813], [7.008, 7.414, 7.363], [8.808, 6.131, 5.839], [6.715, 4.896, 8.127], [2.352, 7.602, 7.409], [2.572, 0.499, 12.507], [8.712, 0.802, 5.187], [1.855, 4.538, 14.391], [2.51, 1.845, 7.498], [6.48, 2.41, 10.839], [7.72, 5.967, 12.186], [2.196, 4.787, 11.729], [9.185, 1.484, 24.586], [9.602, 6.726, 20.478], [5.707, -0.087, 19.416], [2.74, 7.806, 17.861], [8.517, 6.12, 17.397], [9.155, 3.234, 22.632], [5.052, 1.344, 21.007], [8.929, 8.734, 17.066], [1.501, 8.47, 24.66], [6.378, 9.435, 17.958], [5.441, 5.049, 21.019], [9.363, 3.266, 19.032], [5.31, 4.972, 23.116], [9.189, 8.476, 24.596], [9.152, 10.223, 22.64], [7.728, 3.754, 16.371], [6.43, 3.225, 22.82], [3.94, 1.476, 24.598], [9.158, 6.734, 22.63], [2.088, 8.657, 20.162], [1.185, 6.728, 22.83], [3.141, 1.941, 18.516], [2.555, 5.239, 17.042], [10.637, 4.915, 20.935], [3.941, 8.467, 24.586], [7.899, 6.725, 24.212], [10.14, 1.317, 20.962], [10.565, 4.98, 23.117], [5.138, 4.792, 16.243], [10.141, 4.005, 16.17], [7.894, 3.23, 24.212], [3.906, 6.705, 22.638], [7.347, 7.71, 17.986], [2.894, 10.326, 20.841], [10.565, 8.475, 23.129], [3.9, 10.229, 22.641], [3.901, 3.216, 22.632], [3.939, 4.963, 24.592], [10.566, 1.477, 23.124], [1.498, 1.478, 24.654], [1.496, 4.978, 24.65], [7.897, 10.227, 24.22], [1.725, 3.717, 16.189], [2.068, 1.529, 20.408], [1.178, 3.227, 22.834], [2.65, 10.223, 24.229], [6.75, 8.473, 24.644], [1.179, 10.225, 22.846], [5.438, 3.19, 20.211], [5.632, 2.966, 16.656], [6.744, 4.976, 24.641], [10.263, 8.614, 21.112], [9.186, 4.984, 24.583], [4.689, 6.758, 20.36], [7.775, 0.848, 14.512], [2.835, 6.35, 19.869], [5.386, 1.729, 18.442], [2.649, 6.719, 24.223], [0.486, 3.035, 20.099], [1.354, 2.879, 18.264], [5.309, 1.477, 23.122], [8.284, 8.278, 19.745], [6.747, 1.482, 24.645], [3.726, 3.524, 19.518], [0.562, 7.024, 19.045], [5.317, 8.471, 23.119], [4.112, 6.358, 16.764], [6.424, 10.226, 22.835], [9.819, -0.068, 18.71], [2.649, 3.223, 24.221], [6.431, 6.722, 22.821], [3.532, 2.581, 16.654], [8.841, 2.586, 14.498], [7.485, 0.315, 20.338], [10.356, 0.23, 11.946], [5.055, 8.712, 20.83], [8.88, 3.878, 15.291], [9.443, 10.134, 17.241], [8.664, 5.044, 14.372], [8.266, 7.338, 14.42], [6.472, 3.882, 18.574], [9.928, 0.12, 14.407], [0.625, 2.952, 12.873], [1.858, 9.907, 14.619], [9.16, 10.149, 20.526], [8.087, 5.603, 19.867], [6.208, 1.784, 15.216], [5.931, 7.617, 13.605], [0.444, 10.153, 16.616], [7.054, 9.474, 14.805], [10.454, 5.665, 12.814], [8.224, 4.53, 18.272], [1.24, 1.697, 15.406], [5.449, 6.782, 18.532], [2.4, 9.647, 13.182], [0.657, 0.35, 15.213], [6.932, 7.972, 14.752], [2.019, 7.471, 19.14], [3.653, -0.027, 19.04], [6.356, 7.436, 16.065]]}, "notes_on_the_results": {"note": "This is one small cell. Its step scatters from cell to cell by 0.6 to 1.2 V, depending on the layer, so only the mean of many is a prediction. A state's shares are as the DFT code divides it among the atoms, and another division would give other shares. In 30 of the 114 cells in the mean, cutting 3 bonds or fewer would part the two films. The other 84 have a mean shift of −0.62 ± 0.10 V."}, "run_times": ["melt and quench of 2 cells with the learned potential PET-MAD, 64 runs (172 atoms): 2,128 to 6,033 s each on 4 vCPUs (AMD EPYC, Intel Xeon).", "r²SCAN relaxation, 127 runs (172 atoms): 105 to 955 s each on 16 vCPUs (AMD EPYC, Intel Xeon).", "HSE06 single point, 3 runs (172 atoms): 422 to 523 s each on 16 vCPUs (AMD EPYC, Intel Xeon)."]}